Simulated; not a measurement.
{"formula": "Mg3RuAg2In3", "space_group": "P-62m", "property": "orbital make-up of the electronic states", "method": {"name": "r²SCAN, with Löwdin's projections of the states", "program": "our DFT code", "known_error": "In our tests on 61 crystals, our DFT code and VASP agreed within 0.05 eV on a centre and 1 point on a share nine times in ten, but another choice of orbitals often changes a share by 10 to 60% of itself, and typically moves a centre by 0.1 eV, or by 0.3 for an early metal's d and 0.7 for a metal's p."}, "notes": ["Our DFT code projects the states on free atoms' orbitals, made orthogonal by Löwdin's method, and our own script averages over energy, so counts and shares are approximate.", "A shell's centre is the mean energy of the middle 80% of its filled states, over all its element's atoms, and its marks are the means around their 10% and 90% points. Its count includes its share of the bonds, so a formally empty shell has one too.", "Energies are from the Fermi level, and states are counted down to −12 eV, or −17 for In 5s and In 5p. A shell may have gaps between its marks, so its centre is a mean and needn't be a level. Weight in a distant band can pull a mark far out, and the centre too.", "Densities of states are of both spins, and are converged to about 5%, except beside narrow peaks and in dips. Those at the Fermi level are averaged over about 0.1 eV, so beside a steep edge they take in its tail.", "The rest of the states lies in shells that aren't named, such as most elements' outer s, or in no orbital, as between the atoms. Most metals' empty p shells aren't projected on, so their neighbours' counts and shares take in part of that weight.", "These states are calculated without spin–orbit coupling, which would split In 5p."], "structure": {"cell": {"a": 7.825, "c": 3.305}, "sites": [["Mg", "3f", 0.3753, 0, 0], ["Ru", "1a", 0, 0, 0], ["Ag", "2d", "1/3", "2/3", 0.5], ["In", "3g", 0.7223, 0, 0.5]], "relaxed_in": "r²SCAN", "starting_structure": "a calculated one from the Alexandria database"}, "values": {"filled_shells": {"Ru 4d": {"electrons_per_atom": 7.7, "centre_eV": -1.77, "lower_mark_eV": -3.7, "upper_mark_eV": -0.6}, "Ag 4d": {"electrons_per_atom": 9.8, "centre_eV": -5.46, "lower_mark_eV": -6.0, "upper_mark_eV": -4.7}, "In 5s": {"electrons_per_atom": 1.3, "centre_eV": -5.91, "lower_mark_eV": -8.3, "upper_mark_eV": -2.0}, "In 5p": {"electrons_per_atom": 2.7, "centre_eV": -3.04, "lower_mark_eV": -6.5, "upper_mark_eV": -0.7}}, "states_at_the_fermi_level_per_eV_per_atom": 0.42, "mean_states_per_eV_per_atom_in_ranges_from_the_fermi_level": {"−1.5 to 0 eV": 0.46, "−0.3 to 0 eV": 0.35, "0 to 0.3 eV": 0.38, "0 to 1.5 eV": 0.33}, "shares_at_the_fermi_level_percent": {"In 5p": 37, "Ru 4d": 28, "In 5s": 8, "Ag 4d": 2, "the rest": 26}, "states_at_the_fermi_level_per_eV_per_atom_of_its_element": {"Ru 4d": 1.04, "Ag 4d": 0.031, "In 5s": 0.096, "In 5p": 0.46}}, "ground_state": {"method": "r²SCAN", "program": "our DFT code", "energy_above_hull_meV_per_atom": 53, "magnetic_order": "none"}, "notes_on_the_results": {"notes": ["Within 1.5 eV of the Fermi level the density of states, per eV and atom and averaged over about 0.1 eV, is highest (0.90) at −0.85 eV. It stays above half of that from −1.13 to −0.63 eV. Within 1.5 eV of the Fermi level it is lowest (0.21) at +1.35 eV."]}, "run_times": {"this_property": ["Our DFT code, r²SCAN single point with density of states (9 atoms, 396 k-points, 2,000-point k-mesh for the density of states): 24 s on 16 vCPUs (AMD EPYC)."]}}